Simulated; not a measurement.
{"material": "amorphous SiO₂/largely crystalline HfO₂ with an oxide layer of V, at 3.6×10¹⁴ cations/cm²", "family": "thinner and thicker dipole layers between amorphous silica and largely crystalline hafnia", "design": {"dopant": "V", "codopant": null, "share": 50, "cations": 4}, "added_cations_1e14_per_cm2": {"V": 3.63}, "method": "Learned potentials made this structure. NEP89 quenched the two films, and PET-MAD relaxed them, and then, with every mass set to 25 u, melted the middle of the stack at 5000 K, held it at 3200 K for 4.5 ps, cooled it to 1400 K in 9 ps and then to 100 K, and relaxed it. r²SCAN at 500 eV (PAW, Γ point, dipole correction) then relaxed it for up to 12 steps, towards 0.12 eV/Å. Atoms tagged 0 stayed where the potentials put them, and those tagged 2 moved as one body. The undoped stacks' and crystalline oxides' values were calculated beforehand in the DFT code, with the same PAW files. A threshold shift is the vacuum step of a blank, which is the same stack with a layer of HfO₂, less this stack's. The blank's layer has as many cations as this one. What HSE06 adds to the blank is taken from a blank with eight. No cell was tested for whether bonds still join the silica to the hafnia.", "check_against_measurements": "At this dose the method failed its check. With La, Al and Y, mean shifts from the blank were 0.165 V off, where predicting no shift gives 0.166, though the three came out in the measured order. From the stack with no layer, which wasn't the check's zero, they were 0.05 V off. The measured values were interpolated or scaled from other doses, and the other elements and quantities are unchecked at this one. No measured shift was compared for V.", "limits": "There is no silicon channel, gate metal or fixed charge, and the layer was put at the interface by hand. The potentials have no explicit long-range electrostatics. PET-MAD's energies favour large dipoles more than r²SCAN's do, so it probably exaggerates differences between layers. The slab's free faces can set its gap. The melt's height is fixed by an assumed volume for each oxide, which the added thickness mostly repeats.", "note": "This is one small glass. Its step scatters from glass to glass by 0.6 to 1.2 V, depending on the layer, so only the mean of many is a prediction. A state's shares are as the DFT code divides it among the atoms, and another division would give other shares.", "zero_of_the_shifts": "The blank only adds HfO₂ to HfO₂, which should shift nothing, yet its vacuum step lies 0.21 ± 0.05 V from that of the stack with no layer, for an unknown cause. So the zero of these shifts is unsure by about that much, and those from the blank were mostly more negative than the measured ones. This layer's mean shift is negative from the blank and positive from the stack with no layer, so the calculation doesn't show which way it moves a threshold.", "threshold_shift_of_all_cells_V": {"mean": -0.183, "standard_error": 0.064, "cells": 127, "mean_from_the_stack_with_no_layer": 0.032}, "r2SCAN": {"vacuum_step_hafnia_less_silica_eV": -1.135, "slab_gap_eV": 1.766, "highest_filled_state_shares": {"O": 0.95, "Si": 0.0, "Hf": 0.05, "V": 0.0}, "lowest_empty_state_shares": {"O": 0.23, "Si": 0.0, "Hf": 0.04, "V": 0.73}, "threshold_shift_V": -0.567, "largest_force_left_eV_per_angstrom": 0.083, "dopants": {"V": {"effective_coordination_number": 4.08, "oxygen_bond_angstrom": 1.747, "share_of_its_oxygens_on_Si": 0.24, "share_of_its_oxygens_on_Hf": 0.82}}, "Si_O_Si_bridges": 45, "oxygens_on_one_Si": 7, "O_O_bonds": 0}, "structure_from_the_learned_potentials": {"cell_angstrom": [10.5, 10.5, 28.0], "elements": "O Si Si O O Si Si O O Si O O Si O O O O O Si O O O O O O O O O Si O O Si O O O Si Si O O O Si O O O Si O O Si O O Si Si Si O Si O O O O Si O O Si Si Si O Si Si O O O O O O Hf O Hf Hf O O O O Hf Hf O Hf O O O O O O Hf Hf O O Hf Hf O O Hf O O Hf Hf O O O O Hf Hf O O Hf O O Hf O O O O O Hf O O Hf O Hf O Hf O O O O Hf O O O Hf O O O O Hf V O O V O V O O O O O V O O", "tags": "01110100000101101000111101010101000000001111011110100011100101011101100111221122212122111222121122112212222111121121112212121211122222121122112111111111111111", "positions_angstrom": [[0.079, 10.281, 7.559], [8.857, 2.871, 12.354], [8.115, 5.213, 10.763], [1.082, 3.509, 9.718], [1.404, 2.57, 7.355], [6.754, 3.505, 8.936], [5.028, 10.358, 6.923], [2.867, 2.865, 5.245], [10.083, 4.404, 7.578], [9.795, 4.608, 5.967], [2.537, 8.238, 8.327], [8.758, 4.487, 12.094], [1.362, 2.436, 5.733], [8.395, 8.513, 11.692], [6.31, 10.364, 10.869], [9.0, 10.304, 5.4], [8.779, 6.555, 10.089], [5.268, 10.115, 8.502], [1.043, 3.939, 8.155], [8.203, 4.44, 5.616], [8.692, 9.091, 9.041], [6.666, 5.717, 11.253], [4.74, 4.069, 11.401], [0.691, 9.159, 9.883], [4.459, 1.349, 6.619], [1.598, 0.968, 10.814], [0.972, 0.906, 5.343], [2.607, 7.935, 12.484], [0.024, 10.211, 5.921], [2.422, 3.082, 11.952], [4.045, 9.175, 6.39], [6.223, 1.463, 11.097], [6.815, 3.069, 7.399], [0.403, 8.743, 5.4], [2.076, 5.134, 7.76], [9.358, 0.05, 8.611], [3.682, 5.298, 7.982], [0.218, 3.483, 5.206], [10.279, 6.094, 5.517], [7.656, 1.917, 5.28], [5.183, 5.383, 10.596], [8.551, 9.531, 14.159], [1.639, 8.174, 18.412], [4.218, 3.135, 13.838], [0.621, 7.326, 6.14], [5.809, 4.793, 9.125], [6.175, 2.193, 9.666], [5.53, 9.342, 9.889], [6.505, 8.045, 9.825], [2.228, 7.192, 5.929], [0.383, 10.4, 10.859], [4.264, 2.882, 6.091], [7.805, 0.562, 6.145], [8.265, 0.832, 7.69], [1.229, 2.551, 11.028], [4.792, 1.609, 11.845], [8.135, 3.998, 9.659], [6.435, 10.212, 6.14], [4.238, 3.925, 7.348], [9.37, 8.798, 12.969], [4.31, 6.599, 7.228], [4.07, 8.816, 10.439], [3.308, 7.849, 6.938], [4.002, 2.967, 12.267], [1.122, 7.88, 9.002], [9.717, 0.731, 10.012], [7.058, 3.302, 5.828], [8.115, 8.062, 10.165], [3.821, 5.818, 9.627], [5.545, 3.432, 5.211], [0.199, 7.421, 7.724], [10.328, 2.507, 11.825], [4.467, 7.389, 18.836], [4.48, 6.568, 11.802], [4.152, 3.869, 21.268], [0.27, 3.872, 22.742], [5.487, 9.17, 18.588], [10.222, 6.211, 15.202], [5.567, 5.624, 20.785], [3.037, 5.619, 20.98], [2.711, 0.368, 22.79], [6.891, 2.774, 15.822], [6.815, 2.118, 22.368], [2.848, 7.824, 16.947], [8.289, 5.619, 20.98], [6.816, 9.117, 22.368], [4.155, 3.735, 19.091], [9.536, 7.466, 19.174], [1.546, 3.356, 18.47], [7.961, 7.367, 22.792], [5.52, 3.872, 22.74], [5.564, 2.122, 20.783], [8.227, 6.497, 17.892], [1.566, 9.116, 22.37], [9.657, 3.97, 19.156], [1.401, 0.711, 18.466], [1.566, 5.618, 22.371], [4.153, 7.369, 21.269], [10.477, 9.853, 12.32], [9.727, 9.47, 16.892], [1.566, 2.118, 22.368], [0.27, 0.372, 22.742], [8.473, 7.138, 15.96], [9.403, 3.869, 21.268], [9.402, 7.37, 21.268], [0.269, 7.373, 22.744], [0.315, 2.123, 20.785], [2.55, 5.783, 17.674], [9.4, 0.438, 19.196], [0.822, 5.228, 18.74], [4.68, 5.353, 18.073], [3.038, 9.118, 20.98], [1.181, 4.488, 15.38], [4.928, 2.511, 15.508], [7.961, 0.368, 22.791], [4.235, 6.649, 15.939], [8.057, 9.112, 16.017], [6.633, 5.35, 17.853], [2.711, 7.366, 22.793], [3.038, 2.12, 20.979], [7.199, 8.225, 18.005], [8.288, 9.119, 20.98], [4.058, 7.328, 13.942], [2.712, 3.868, 22.794], [3.319, 8.914, 14.947], [9.402, 0.37, 21.267], [4.357, 0.36, 19.193], [10.36, 2.109, 18.59], [6.34, 10.109, 16.598], [4.151, 0.37, 21.267], [5.519, 0.373, 22.741], [0.317, 5.623, 20.786], [8.288, 2.12, 20.978], [5.519, 7.372, 22.744], [0.087, 9.304, 18.664], [0.316, 9.122, 20.784], [3.139, 5.504, 13.972], [1.578, 6.888, 10.229], [6.816, 5.618, 22.37], [5.566, 9.122, 20.785], [8.867, 4.633, 15.224], [4.061, 4.212, 16.34], [7.962, 3.868, 22.793], [3.117, 1.875, 18.559], [4.946, 9.715, 15.405], [5.002, 0.638, 14.556], [10.154, 5.802, 17.272], [3.139, 7.431, 10.995], [1.607, 6.93, 15.561], [8.561, 3.017, 15.492], [9.508, 2.32, 16.73], [7.547, 2.045, 11.855], [9.994, 7.429, 13.616], [4.141, 9.347, 17.114], [8.925, 2.389, 13.922], [2.674, 5.203, 15.574], [5.744, 8.481, 14.48], [3.751, 1.626, 16.775]]}, "structure_after_r2SCAN": {"cell_angstrom": [10.5, 10.5, 28.0], "elements": "O Si Si O O Si Si O O Si O O Si O O O O O Si O O O O O O O O O Si O O Si O O O Si Si O O O Si O O O Si O O Si O O Si Si Si O Si O O O O Si O O Si Si Si O Si Si O O O O O O Hf O Hf Hf O O O O Hf Hf O Hf O O O O O O Hf Hf O O Hf Hf O O Hf O O Hf Hf O O O O Hf Hf O O Hf O O Hf O O O O O Hf O O Hf O Hf O Hf O O O O Hf O O O Hf O O O O Hf V O O V O V O O O O O V O O", "tags": "01110100000101101000111101010101000000001111011110100011100101011101100111221122212122111222121122112212222111121121112212121211122222121122112111111111111111", "positions_angstrom": [[0.079, 10.281, 7.559], [8.836, 2.943, 12.319], [8.074, 5.259, 10.733], [1.088, 3.537, 9.729], [1.404, 2.57, 7.355], [6.703, 3.558, 8.916], [5.028, 10.358, 6.923], [2.867, 2.865, 5.245], [10.083, 4.404, 7.578], [9.795, 4.608, 5.967], [2.537, 8.238, 8.327], [8.761, 4.551, 12.036], [1.362, 2.436, 5.733], [8.306, 8.663, 11.625], [6.225, 10.437, 10.887], [9.0, 10.304, 5.4], [8.724, 6.613, 10.09], [5.268, 10.115, 8.502], [1.043, 3.939, 8.155], [8.203, 4.44, 5.616], [8.679, 9.098, 8.999], [6.612, 5.71, 11.247], [4.6, 4.099, 11.2], [0.686, 9.183, 9.892], [4.459, 1.349, 6.619], [1.591, 1.015, 10.781], [0.972, 0.906, 5.343], [2.592, 8.066, 12.463], [0.024, 10.211, 5.921], [2.386, 3.08, 12.031], [4.045, 9.175, 6.39], [6.19, 1.54, 11.104], [6.815, 3.069, 7.399], [0.403, 8.743, 5.4], [2.076, 5.134, 7.76], [9.358, 0.05, 8.611], [3.682, 5.298, 7.982], [0.218, 3.483, 5.206], [10.279, 6.094, 5.517], [7.656, 1.917, 5.28], [5.135, 5.455, 10.546], [8.341, 9.787, 14.035], [1.221, 8.646, 18.242], [4.263, 3.574, 13.759], [0.621, 7.326, 6.14], [5.784, 4.88, 9.059], [6.101, 2.268, 9.672], [5.494, 9.386, 9.905], [6.46, 8.086, 9.825], [2.228, 7.192, 5.929], [0.376, 10.453, 10.839], [4.264, 2.882, 6.091], [7.805, 0.562, 6.145], [8.265, 0.832, 7.69], [1.219, 2.587, 11.049], [4.826, 1.744, 11.955], [8.087, 4.05, 9.627], [6.435, 10.212, 6.14], [4.238, 3.925, 7.348], [9.22, 9.022, 12.916], [4.31, 6.599, 7.228], [4.033, 8.87, 10.43], [3.308, 7.849, 6.938], [3.985, 3.105, 12.256], [1.114, 7.902, 9.0], [9.704, 0.758, 9.993], [7.058, 3.302, 5.828], [8.07, 8.117, 10.134], [3.795, 5.907, 9.59], [5.545, 3.432, 5.211], [0.199, 7.421, 7.724], [10.311, 2.536, 11.84], [4.071, 7.888, 18.776], [4.433, 6.613, 11.791], [3.745, 4.366, 21.173], [-0.137, 4.369, 22.648], [5.128, 9.65, 18.508], [9.95, 6.524, 15.182], [5.16, 6.121, 20.69], [2.63, 6.116, 20.885], [2.304, 0.865, 22.696], [6.652, 3.09, 15.762], [6.408, 2.615, 22.274], [2.53, 8.232, 16.896], [7.882, 6.117, 20.886], [6.409, 9.615, 22.274], [3.775, 4.213, 19.015], [9.115, 7.969, 19.082], [1.183, 3.827, 18.414], [7.554, 7.865, 22.697], [5.114, 4.369, 22.646], [5.157, 2.619, 20.688], [7.882, 6.916, 17.815], [1.16, 9.614, 22.275], [9.284, 4.467, 19.067], [1.013, 1.18, 18.393], [1.159, 6.115, 22.276], [3.746, 7.867, 21.175], [10.408, 9.993, 12.306], [9.244, 9.874, 16.806], [1.159, 2.616, 22.274], [-0.137, 0.869, 22.647], [8.146, 7.47, 15.863], [8.996, 4.366, 21.174], [8.995, 7.868, 21.174], [-0.138, 7.871, 22.65], [-0.092, 2.62, 20.69], [2.24, 6.209, 17.633], [8.998, 0.923, 19.097], [0.494, 5.682, 18.696], [4.391, 5.838, 18.055], [2.632, 9.615, 20.886], [0.922, 4.832, 15.347], [4.67, 2.931, 15.516], [7.554, 0.865, 22.696], [4.041, 7.048, 16.026], [7.636, 9.422, 15.846], [6.326, 5.715, 17.829], [2.304, 7.863, 22.698], [2.631, 2.618, 20.884], [6.748, 8.579, 17.836], [7.881, 9.617, 20.886], [3.996, 7.608, 14.0], [2.305, 4.365, 22.699], [3.114, 9.181, 14.847], [8.995, 0.867, 21.172], [3.97, 0.834, 19.103], [10.001, 2.584, 18.546], [6.0, 10.584, 16.545], [3.744, 0.867, 21.173], [5.112, 0.87, 22.646], [-0.09, 6.121, 20.691], [7.881, 2.617, 20.884], [5.112, 7.87, 22.649], [-0.328, 9.788, 18.543], [-0.091, 9.62, 20.69], [2.982, 5.844, 14.032], [1.553, 6.911, 10.237], [6.41, 6.115, 22.275], [5.16, 9.619, 20.691], [8.595, 4.958, 15.068], [3.79, 4.622, 16.316], [7.555, 4.365, 22.698], [2.739, 2.352, 18.476], [4.635, 10.132, 15.393], [4.576, 1.042, 14.543], [9.844, 6.253, 17.227], [3.108, 7.484, 10.993], [1.341, 7.276, 15.522], [8.313, 3.347, 15.394], [9.269, 2.76, 16.651], [7.562, 2.09, 11.79], [9.803, 7.658, 13.573], [3.773, 9.829, 17.034], [8.789, 2.587, 13.918], [2.385, 5.595, 15.599], [5.596, 8.882, 14.55], [3.374, 2.09, 16.704]]}, "run_times": ["melt and quench of 2 cells with the learned potential PET-MAD, 64 runs (158 atoms): 4,164 to 5,514 s each on 4 vCPUs (AMD EPYC).", "r²SCAN relaxation, 128 runs (158 atoms): 107 to 878 s each on 16 vCPUs (AMD EPYC, Intel Xeon).", "HSE06 single point, 4 runs (158 atoms): 490 to 1,251 s each on 16 vCPUs (AMD EPYC, Intel Xeon)."]}